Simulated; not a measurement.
{"formula": "La3Pt3Bi4", "space_group": "I-43d", "property": "phonon spectrum", "method": {"name": "harmonic phonons by finite displacements in r²SCAN+rVV10", "program": "The DFT code for the forces and phonopy 4.13 for the interpolation, with our own scripts for the force constants and sums", "known_error": "In our tests on crystals that r²SCAN makes metals without moments, the entropy at 298 K was typically 2% from the measured one and at worst 13% too low (13 crystals), the highest optical frequency at Γ, without any longitudinal shift, typically 4% and at worst 14% (14), and the zone's boundary wasn't tested."}, "notes": ["The force constants are from frozen waves at 3 distinct wavevectors, on a superlattice that is at least 17 Å across.", "The electrons are smeared by 0.15 eV, which weakens any anomaly that comes from the Fermi surface.", "The sums over the modes are given whether or not the crystal survives to each temperature, and leave out anharmonicity, thermal expansion and the electrons' part.", "The k-points can move a metal's low modes far: in our tests a denser mesh raised one by half in one metal, and made a large imaginary one real in another.", "An instability that the Fermi surface causes between the calculated wavevectors could be missed, as could a weak one to a uniform strain.", "The Debye temperature is that of a Debye spectrum with the same mean frequency, and can lie far from the usual one, which rests on the sound waves.", "The dispersion's lines are in the reciprocal axes of the conventional cell, and run from Γ up to the wave that doubles the primitive cell. A point with * is interpolated, which is least sure for the lowest branches, and can make a real mode imaginary.", "The vibrations are calculated without spin–orbit coupling, which can shift them with such heavy atoms."], "values": {"has_imaginary_modes": false, "highest_frequency_cm-1": 132, "optical_frequencies_at_gamma_cm-1": [39, 39, 39, 46, 46, 46, 53, 53, 53, 54, 54, 54, 56, 56, 56, 65, 65, 65, 67, 67, 67, 69, 69, 69, 86, 86, 86, 89, 89, 89, 93, 93, 93, 96, 96, 96, 104, 106, 107, 107, 107, 112, 112, 113, 113, 113, 116, 116, 116, 124, 124, 128, 128, 128, 132, 132, 132], "frequencies_at_zone_boundary_cm-1": {"N": [31, 31, 35, 35, 43, 43, 48, 48, 50, 50, 52, 52, 55, 55, 57, 57, 60, 60, 64, 64, 69, 69, 70, 70, 74, 74, 77, 77, 83, 83, 86, 86, 87, 87, 91, 91, 99, 99, 102, 102, 104, 104, 106, 106, 108, 108, 112, 112, 116, 116, 118, 118, 122, 122, 126, 126, 128, 128, 131, 131], "H": [44, 44, 44, 44, 44, 44, 46, 46, 47, 47, 47, 47, 63, 63, 63, 63, 63, 63, 69, 69, 74, 74, 74, 74, 74, 74, 77, 77, 77, 77, 77, 77, 87, 87, 87, 87, 98, 98, 98, 98, 98, 98, 114, 114, 114, 114, 114, 114, 117, 117, 117, 117, 120, 120, 126, 126, 126, 126, 126, 126]}, "dispersion_cm-1": {"(ζ, 0, 0)": {"ζ = 0": [0, 0, 0, 39, 39, 39, 46, 46, 46, 53, 53, 53, 54, 54, 54, 56, 56, 56, 65, 65, 65, 67, 67, 67, 69, 69, 69, 86, 86, 86, 89, 89, 89, 93, 93, 93, 96, 96, 96, 104, 106, 107, 107, 107, 112, 112, 113, 113, 113, 116, 116, 116, 124, 124, 128, 128, 128, 132, 132, 132], "ζ = 1/2*": [25, 25, 40, 44, 44, 45, 46, 46, 48, 48, 52, 52, 54, 54, 54, 58, 60, 60, 66, 66, 66, 67, 71, 73, 73, 75, 77, 80, 80, 84, 84, 85, 88, 90, 92, 93, 93, 98, 100, 103, 103, 104, 107, 107, 108, 111, 113, 114, 114, 117, 117, 118, 124, 124, 125, 125, 129, 129, 129, 129], "ζ = 1": [44, 44, 44, 44, 44, 44, 46, 46, 47, 47, 47, 47, 63, 63, 63, 63, 63, 63, 69, 69, 74, 74, 74, 74, 74, 74, 77, 77, 77, 77, 77, 77, 87, 87, 87, 87, 98, 98, 98, 98, 98, 98, 114, 114, 114, 114, 114, 114, 117, 117, 117, 117, 120, 120, 126, 126, 126, 126, 126, 126]}, "(ζ, ζ, 0)": {"ζ = 0": [0, 0, 0, 39, 39, 39, 46, 46, 46, 53, 53, 53, 54, 54, 54, 56, 56, 56, 65, 65, 65, 67, 67, 67, 69, 69, 69, 86, 86, 86, 89, 89, 89, 93, 93, 93, 96, 96, 96, 104, 106, 107, 107, 107, 112, 112, 113, 113, 113, 116, 116, 116, 124, 124, 128, 128, 128, 132, 132, 132], "ζ = 1/4*": [17, 18, 35, 40, 41, 42, 44, 47, 47, 49, 51, 52, 54, 55, 56, 56, 57, 58, 63, 64, 66, 67, 70, 71, 72, 73, 73, 82, 83, 84, 85, 87, 87, 92, 93, 96, 98, 99, 101, 102, 105, 105, 106, 107, 108, 109, 112, 112, 114, 116, 118, 119, 123, 124, 127, 128, 128, 130, 131, 132], "ζ = 1/2": [31, 31, 35, 35, 43, 43, 48, 48, 50, 50, 52, 52, 55, 55, 57, 57, 60, 60, 64, 64, 69, 69, 70, 70, 74, 74, 77, 77, 83, 83, 86, 86, 87, 87, 91, 91, 99, 99, 102, 102, 104, 104, 106, 106, 108, 108, 112, 112, 116, 116, 118, 118, 122, 122, 126, 126, 128, 128, 131, 131]}, "(ζ, ζ, ζ)": {"ζ = 0": [0, 0, 0, 39, 39, 39, 46, 46, 46, 53, 53, 53, 54, 54, 54, 56, 56, 56, 65, 65, 65, 67, 67, 67, 69, 69, 69, 86, 86, 86, 89, 89, 89, 93, 93, 93, 96, 96, 96, 104, 106, 107, 107, 107, 112, 112, 113, 113, 113, 116, 116, 116, 124, 124, 128, 128, 128, 132, 132, 132], "ζ = 1/2*": [38, 38, 40, 40, 40, 40, 41, 41, 53, 53, 53, 53, 54, 54, 58, 58, 58, 58, 65, 65, 67, 67, 67, 67, 76, 76, 76, 76, 85, 85, 88, 88, 88, 88, 96, 96, 96, 96, 96, 96, 106, 106, 109, 109, 110, 110, 110, 110, 113, 113, 113, 113, 124, 124, 124, 124, 129, 129, 132, 132], "ζ = 1": [44, 44, 44, 44, 44, 44, 46, 46, 47, 47, 47, 47, 63, 63, 63, 63, 63, 63, 69, 69, 74, 74, 74, 74, 74, 74, 77, 77, 77, 77, 77, 77, 87, 87, 87, 87, 98, 98, 98, 98, 98, 98, 114, 114, 114, 114, 114, 114, 117, 117, 117, 117, 120, 120, 126, 126, 126, 126, 126, 126]}}, "density_of_states": {"bin_width_cm-1": 10, "percent_of_modes": [0, 0, 1, 4, 10, 13, 9, 9, 10, 8, 11, 11, 11, 3]}, "mean_frequency_cm-1": 83, "mean_frequency_by_element_cm-1": {"La": 95, "Pt": 74, "Bi": 82}, "debye_temperature_of_the_mean_frequency_K": 160, "widest_gap_cm-1": 0, "zero_point_energy_meV_per_atom": 15.5, "vibrational_free_energy_meV_per_atom": {"50 K": 14, "100 K": 5, "200 K": -29, "298 K": -75, "600 K": -261, "1000 K": -567}, "vibrational_entropy_J_per_K_mol_atoms": {"50 K": 10.5, "100 K": 23.8, "200 K": 39.9, "298 K": 49.7, "600 K": 67.0, "1000 K": 79.7}, "isochoric_heat_capacity_J_per_K_mol_atoms": {"50 K": 15.7, "100 K": 21.9, "200 K": 24.1, "298 K": 24.6, "600 K": 24.8, "1000 K": 24.9}, "isochoric_specific_heat_at_298_K_J_per_g_K": 0.134, "mean_on_site_force_constant_N_per_m": {"La": 80, "Pt": 72, "Bi": 93}, "rms_displacement_along_one_axis_at_298_K_Å": {"La": 0.097, "Pt": 0.107, "Bi": 0.096}, "rms_displacement_along_one_axis_at_0_K_Å": {"La": 0.038, "Pt": 0.037, "Bi": 0.034}}, "measured": ["Measured: Debye temperature 175 K (cubic I-43d, calorimetric, specific heat)."], "structure": {"cell": {"a": 10.172}, "sites": [["La", "12a", 0.375, 0, 0.25], ["Pt", "12b", 0.875, 0, 0.25], ["Bi", "16c", 0.0845, 0.0845, 0.0845]], "relaxed_in": "r²SCAN+rVV10", "starting_structure": "a calculated one from the Materials Project"}, "ground_state": {"method": "r²SCAN+rVV10", "program": "dft", "energy_above_hull_meV_per_atom": 9, "magnetic_order": "none"}, "notes_on_the_results": {"notes": ["The zone's boundary is listed only where a wave doubles the cell. The softest mode there has 45% of its kinetic energy on Bi, 38% on Pt and 17% on La, and moves the atoms mostly across the wavevector. Pt moves furthest.", "The spectrum has no gap wider than 6 cm⁻¹."]}, "run_times": {"this_property": ["r²SCAN+rVV10 single point, 25 runs: from 30 s (20 atoms, 6×6×6 k-mesh) to 12 min (40 atoms, 108 k-points) on 16 vCPUs, summing to 2.8 h.", "phonopy, phonon spectrum and thermal properties from given force constants (20 atoms): 2 s on 4 vCPUs (AMD EPYC).", "phonopy, phonon density of states from given force constants (20 atoms): 2 s on 4 vCPUs (AMD EPYC).", "phonopy, phonon dispersion from given force constants (20 atoms): 1 s on 4 vCPUs (AMD EPYC).", "Together these used 45 vCPU-hours."]}}